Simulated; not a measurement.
{"title": "Ligand's removal by adsorbed hydrogen, on bare Al(111): first CpH dissociates at a bond to H; and in this step the two parts join again and leave", "sort": "ligand's removal by adsorbed hydrogen", "process": "Steps of this sort occur in the reducing step of a metal's deposition. These molecules and this surface are one of many combinations that were calculated for comparison, and need not be a working process.", "equation": "C₅H₅* + H* → CpH", "notation": "A star marks what is bound to the surface.", "surface": "bare Al(111), carrying the product of CpH → C₅H₅* + H*", "molecules": ["CpH, cyclopentadiene"], "series": [{"series": "on several surfaces: first CpH dissociates at a bond to H; and in this step the two parts join again and leave", "what_changes": "the surface", "here": "bare Al(111)"}, {"series": "on bare Al(111): first HL dissociates at a bond to H; and in this step the two parts join again and leave", "what_changes": "the ligand L", "here": "Cp"}], "method": {"slab": "The slab was cut from the bulk crystal, with 4 atomic layers. The lowest 2 are held at the bulk's places. The cell has r²SCAN+rVV10's own lattice constants. For this record DFT relaxed all but the 32 held atoms of the slab's 75 (Al₆₄C₅H₆), in a periodic cell of 11.28 by 11.28 Å at 120° (1.10 nm²) that is 25 Å high.", "dft": "Plane-wave PAW DFT in our DFT code, with a cutoff of 510 eV (around which the plane waves fade out), a 3×3 mesh of k-points centred on Γ, Gaussian smearing of 0.2 eV and a dipole correction. Each gas is one molecule in a box, at the same cutoff. Structures were converged on r²SCAN+rVV10's own forces, to 0.03 eV/Å unless a doubt says otherwise, by our optimiser, in which a learned potential only chooses the next point. Each energy is then a single point with a search for lower electronic states, magnetic ones included. The values in rev-vdW-DF2 and RPBE are such single points on r²SCAN+rVV10's structures, and not those methods' own minima or saddles. RPBE has no dispersion term, so can put a state that dispersion binds, as it does a large adsorbed molecule, far too high.", "search": "Paths were searched with the potential PET-MAD (PET-MAD-S 1.6, learned from r²SCAN without spin), with D3(BJ) added. From 5 choices of reacting atoms it relaxed 218 poses with the bonds half made, tried to climb from 30 of them to saddles, and drove the bonds from 20 other starts, and found 20 paths, repeats included. A second learned potential made 156 further searches for saddles. 7 of the lowest paths were then tried in DFT. The record gives one that runs downhill from the gas if there is one, and otherwise the lowest, preferring those without side reactions. Each saddle has a negative curvature in DFT, and was followed down on both sides. A lower path, or another reaction altogether, may exist.", "zero_point_terms": "They are harmonic, from the vibrations of 14 atoms at and around the reacting bonds, with all the others held. Each is for r²SCAN+rVV10's own states, and needn't suit a method whose value is between others.", "warnings": "The optimiser's points go through the program's interface for dynamics, which can warn of a trajectory's energy whenever the search jumps to an unrelated structure. A real change of electronic state at a given structure shows against its single point, and is then listed as a doubt."}, "known_errors": ["Too few measurements were found to check this sort of step. Against the barrier to H₂'s desorption from Cu(111), derived from experiments, r²SCAN+rVV10 was 0.10 eV too high (11% of its size). On the same structures the error was 0.01 eV (1%) in rev-vdW-DF2, 0.01 eV (1%) in RPBE.", "In 97 random steps of this kind, searched with one potential, a second search with twice the tries found a path more than 0.1 eV lower, or one with no barrier, in 16, where barriers averaged 0.9 eV. Three slower ones hadn't ended, and neither search can find a mechanism that wasn't among its routes.", "On our structures, mostly of non-metals, VASP's single points repeated 133 of r²SCAN+rVV10's barriers to 0.008 eV on average (1% of their mean size), and 159 reaction energies to 0.012 eV (1%). A finer k-mesh moved such values by under 0.01 eV on average (under 1%), and by 0.17 eV at most.", "Energies are electronic ones, extrapolated to no smearing, with no zero-point, thermal or entropy terms and no spin–orbit coupling. They hold for this slab and coverage, and the slab's size wasn't varied for this case."], "reacting_bonds": {"site_and_mechanism": "from neighbouring sites", "bonds_to_form": ["H72–C67"], "bonds_free_to_break_or_stay": ["H72–Al51", "H72–Al56", "C67–Al52"]}, "outcome": "One saddle was found on the path.", "values": [{"quantity": "barrier", "definition": "The energy of the saddle less that of the surface before the step. The path itself starts 0.05 eV above the latter, and no barrier between those two was calculated.", "eV": {"r²SCAN+rVV10": 0.72, "rev-vdW-DF2": 0.65, "RPBE": 0.65}, "agreement": "The slab's 2 methods with dispersion span 0.07 eV, or 10% of r²SCAN+rVV10's value.", "zero_point_term_to_add_eV": {"r²SCAN+rVV10": -0.05}}, {"quantity": "reverse barrier", "definition": "The energy of the saddle less that of the path's end.", "eV": {"r²SCAN+rVV10": 1.03, "rev-vdW-DF2": 0.97, "RPBE": 0.98}, "agreement": "The slab's 2 methods with dispersion span 0.06 eV, or 6% of r²SCAN+rVV10's value.", "zero_point_term_to_add_eV": {"r²SCAN+rVV10": -0.2}}, {"quantity": "largest rise", "definition": "Each method's own largest rise from one state to a later one, between the reactants and the products, among the states that it calculated. In r²SCAN+rVV10 it's from the surface before the step to the saddle.", "eV": {"r²SCAN+rVV10": 0.72, "rev-vdW-DF2": 0.76, "RPBE": 0.65}, "agreement": "The slab's 2 methods with dispersion span 0.04 eV, or 6% of r²SCAN+rVV10's value.", "zero_point_term_to_add_eV": {"r²SCAN+rVV10": -0.05}}, {"quantity": "reaction energy", "definition": "The energy of the products apart less that of the surface before the step. It's negative where the step releases energy. The surface after was relaxed from this path's end, and may not be in its lowest form.", "eV": {"r²SCAN+rVV10": 0.4, "rev-vdW-DF2": 0.45, "RPBE": -0.57}, "agreement": "The slab's 2 methods with dispersion agree on the sign, and span 0.05 eV, or 12% of r²SCAN+rVV10's value. RPBE, without dispersion, has the opposite sign to r²SCAN+rVV10.", "zero_point_term_to_add_eV": {"r²SCAN+rVV10": 0.12}}, {"quantity": "reaction energy before anything leaves", "definition": "The energy of the path's end less that of the surface before the step.", "eV": {"r²SCAN+rVV10": -0.31, "rev-vdW-DF2": -0.31, "RPBE": -0.32}, "agreement": "The slab's 2 methods with dispersion agree on the sign, and span 0.00 eV, or 0% of r²SCAN+rVV10's value. RPBE, without dispersion, has the same sign as r²SCAN+rVV10.", "zero_point_term_to_add_eV": {"r²SCAN+rVV10": 0.15}}, {"quantity": "desorption energy of what leaves", "definition": "The energy of the products apart less that of the path's end. It includes the surface's relaxation afterwards, and no barrier to it was searched for.", "eV": {"r²SCAN+rVV10": 0.71, "rev-vdW-DF2": 0.76, "RPBE": -0.24}, "agreement": "The slab's 2 methods with dispersion agree on the sign, and span 0.05 eV, or 7% of r²SCAN+rVV10's value. RPBE, without dispersion, has the opposite sign to r²SCAN+rVV10.", "zero_point_term_to_add_eV": {"r²SCAN+rVV10": -0.03}}], "rate_constants": {"about": "log₁₀ of rates in s⁻¹ over one saddle at one site, by harmonic transition-state theory. Each takes its method's energies, and r²SCAN+rVV10's quantum vibrations of the atoms that the zero-point terms cover, with those under 50 cm⁻¹ raised to that. The spread is that of the methods with dispersion. It isn't the whole error, since tunnelling, other paths, anharmonic motion and the other atoms' entropy are left out. None is given where a barrier is too low for the theory, or from a molecule that the method binds by under 3kT. They haven't been checked against measurements, and aren't rates of growth or etching.", "tables": [{"of": "From the surface before the step over the saddle.", "rates": [{"celsius": 100, "log10_per_second": {"r²SCAN+rVV10": 3.3, "rev-vdW-DF2": 4.1, "RPBE": 4.1}, "spread_in_decades": 0.8}, {"celsius": 200, "log10_per_second": {"r²SCAN+rVV10": 5.2, "rev-vdW-DF2": 5.9, "RPBE": 5.9}, "spread_in_decades": 0.7}, {"celsius": 300, "log10_per_second": {"r²SCAN+rVV10": 6.5, "rev-vdW-DF2": 7.0, "RPBE": 7.0}, "spread_in_decades": 0.5}, {"celsius": 400, "log10_per_second": {"r²SCAN+rVV10": 7.4, "rev-vdW-DF2": 7.9, "RPBE": 7.8}, "spread_in_decades": 0.5}]}, {"of": "Backwards from the path's end over the saddle. The molecule can desorb instead, so this doesn't rank gases by how readily they react.", "rates": [{"celsius": 100, "log10_per_second": {"r²SCAN+rVV10": 1.9, "rev-vdW-DF2": 2.7, "RPBE": null}, "spread_in_decades": 0.8}, {"celsius": 200, "log10_per_second": {"r²SCAN+rVV10": 4.4, "rev-vdW-DF2": 5.0, "RPBE": null}, "spread_in_decades": 0.6}, {"celsius": 300, "log10_per_second": {"r²SCAN+rVV10": 6.0, "rev-vdW-DF2": 6.5, "RPBE": null}, "spread_in_decades": 0.5}, {"celsius": 400, "log10_per_second": {"r²SCAN+rVV10": 7.2, "rev-vdW-DF2": 7.6, "RPBE": null}, "spread_in_decades": 0.4}]}]}, "notes": ["A separate search over sites and conformers found no product of this equation alone that lies more than 0.05 eV below this path's."], "states": {"about": "All of these are r²SCAN+rVV10's, unless a key names another method. An atom's number is its place in the cell, and a bonded neighbour is any atom within about 1.3 times the sum of the covalent radii, which at a saddle can be a mere contact. Energies count from the surface before the step, with any arriving gas far away. An imaginary wavenumber is from DFT's curvature along a direction that the optimiser's model gave, so its size is a lower limit. Bader's charges are left out where their basins were doubtful, and on a slab with covalent bonds between like atoms, where their signs can mislead. Löwdin's are on another scale, and are too positive by the electrons that their orbitals miss, as their mean shows. Where a molecule has no bound empty level, its LUMO is a state of its box. The dipole is the whole cell's, and is positive where its positive end is on top.", "in_order": [{"state": "the surface before the step", "is": "a minimum", "energy_eV": 0.0, "lengths_Å": {"H72–C67": 2.72, "H72–Al51": 1.86, "H72–Al56": 1.83, "C67–Al52": 2.29}, "bonded_neighbours_Å": {"Al51": "H72 1.86, 9 Al at 2.75 to 3.00", "Al52": "H72 1.96, C67 2.29, 9 Al at 2.79 to 3.03", "Al56": "H72 1.83, 9 Al at 2.76 to 2.97", "C67": "H73 1.08, C68 1.43, C66 1.43, Al52 2.29", "H72": "Al56 1.83, Al51 1.86, Al52 1.96"}, "loewdin_charges_e": {"Al51": 0.1, "Al52": 0.28, "Al56": 0.12, "C67": -0.28, "H72": -0.13, "mean of all atoms": 0.05}, "work_function_eV": 3.91, "dipole_e_Å": 0.12}, {"state": "the path's start", "is": "a minimum", "energy_eV": 0.05, "lengths_Å": {"H72–C67": 2.96, "H72–Al51": 1.62, "H72–Al56": 3.41, "C67–Al52": 2.78}, "other_bonds_since_the_reactants": "Al64–C65 formed, and Al52–H72 parted"}, {"state": "the saddle", "is": "a saddle", "energy_eV": 0.72, "lengths_Å": {"H72–C67": 1.65, "H72–Al51": 1.73, "H72–Al56": 3.35, "C67–Al52": 2.95}, "angles_deg": {"Al51–H72–C67": 158, "Al56–H72–C67": 111, "Al52–C67–H72": 65}, "imaginary_wavenumber_per_cm": 803, "bonded_neighbours_Å": {"Al51": "H72 1.73, 9 Al at 2.79 to 2.89", "Al52": "C66 2.18, 9 Al at 2.82 to 2.97", "Al56": "9 Al at 2.80 to 2.86", "C67": "H73 1.08, C68 1.43, C66 1.45", "H72": "Al51 1.73"}, "loewdin_charges_e": {"Al51": 0.05, "Al52": 0.23, "Al56": 0.03, "C67": -0.09, "H72": -0.05, "mean of all atoms": 0.05}, "work_function_eV": 3.76, "dipole_e_Å": 0.22, "other_bonds_since_the_reactants": "Al52–C66 and Al64–C65 formed, and Al52–H72 parted"}, {"state": "the path's end", "is": "a minimum", "energy_eV": -0.31, "lengths_Å": {"H72–C67": 1.1, "H72–Al51": 2.63, "H72–Al56": 3.81, "C67–Al52": 3.0}, "bonded_neighbours_Å": {"Al51": "9 Al at 2.75 to 2.90", "Al52": "C66 2.12, 9 Al at 2.80 to 3.04", "Al56": "9 Al at 2.79 to 2.85", "C67": "H72 1.10, H73 1.10, C68 1.53, C66 1.53", "H72": "C67 1.10"}, "loewdin_charges_e": {"Al51": 0.02, "Al52": 0.2, "Al56": 0.04, "C67": -0.23, "H72": 0.16, "mean of all atoms": 0.05}, "work_function_eV": 3.86, "dipole_e_Å": 0.16, "other_bonds_since_the_reactants": "Al52–C66 and Al63–C68 formed, and Al52–H72 parted"}, {"state": "the surface after the step", "is": "a minimum", "bonded_neighbours_Å": {"Al51": "9 Al at 2.82 to 2.83", "Al52": "9 Al at 2.82 to 2.83", "Al56": "9 Al at 2.82 to 2.83"}, "loewdin_charges_e": {"Al51": 0.05, "Al52": 0.05, "Al56": 0.05, "mean of all atoms": 0.05}, "work_function_eV": 4.14, "dipole_e_Å": 0.0}, {"state": "the leaving gas", "is": "a molecule of C₅H₆", "lengths_Å": {"H72–C67": 1.1}, "bonded_neighbours_Å": {"C67": "H72 1.10, H73 1.10, C68 1.50, C66 1.50", "H72": "C67 1.10"}, "bader_charges_e": {"C67": 0.02, "H72": 0.03}, "loewdin_charges_e": {"C67": -0.28, "H72": 0.23, "mean of all atoms": 0.04}, "homo_lumo_gap_eV": {"r²SCAN+rVV10": 4.15}}]}, "structures": {"about": "Positions in Å of the reacting groups and the atoms that hold them, with the vacuum along +z. The slab is periodic in its plane, so two bonded atoms may be printed a cell apart. The minima and saddles are r²SCAN+rVV10's.", "the path's start": "Al51 2.86 1.60 13.13; Al52 1.40 4.08 12.95; Al56 4.23 4.08 12.87; Al63 -0.01 1.63 12.96; Al64 -1.43 4.09 13.13; C65 -1.23 3.96 15.42; C66 0.08 4.51 15.55; C67 1.00 3.47 15.63; C68 0.28 2.24 15.62; C69 -1.08 2.54 15.54; H70 -2.15 4.50 15.63; H71 0.31 5.57 15.61; H72 3.02 1.51 14.73; H73 2.07 3.56 15.78; H74 0.71 1.26 15.77; H75 -1.90 1.83 15.60", "the saddle": "Al51 2.84 1.61 12.99; Al52 1.43 4.11 13.09; Al56 4.24 4.09 12.87; Al63 -0.02 1.57 12.80; Al64 -1.42 4.05 13.15; C65 -0.61 3.95 15.19; C66 0.90 4.05 15.20; C67 1.40 2.80 15.73; C68 0.28 1.94 15.97; C69 -0.89 2.63 15.70; H70 -1.17 4.79 15.59; H71 1.36 4.97 15.54; H72 2.26 2.00 14.57; H73 2.33 2.72 16.27; H74 0.34 0.92 16.32; H75 -1.88 2.22 15.83", "the path's end": "Al51 2.86 1.61 12.82; Al52 1.44 4.11 13.19; Al56 4.25 4.06 12.87; Al63 -0.02 1.57 13.19; Al64 -1.44 4.09 12.91; C65 -0.32 4.23 15.48; C66 1.11 3.98 15.28; C67 1.27 2.53 15.72; C68 -0.06 1.92 15.28; C69 -1.00 3.03 15.48; H70 -0.77 5.20 15.62; H71 1.79 4.71 15.73; H72 2.16 2.02 15.31; H73 1.36 2.48 16.82; H74 -0.34 0.97 15.73; H75 -2.07 2.93 15.63"}, "run_times": ["search for the lowest product with the learned potential PET-MAD and D3(BJ), 2 runs (75 atoms): 149 to 405 s each on 16 vCPUs (AMD EPYC).", "first guesses at the step's saddles with the learned potential PET-MAD and D3(BJ), 2 runs (75 atoms): 314 to 803 s each on 16 vCPUs (AMD EPYC).", "relaxations with a learned potential, and not DFT, 2 runs (64 to 75 atoms): 3 to 31 s each on one shared H100.", "checks of the proposed structures with the learned potential PET-MAD and D3(BJ), 3 runs (75 atoms): 19 to 96 s each on 8 vCPUs (Intel Xeon).", "r²SCAN+rVV10 relaxation in our DFT code, with the learned potential PET-MAD choosing the steps, 9 runs (64 to 75 atoms): 23 to 272 s each on 16 vCPUs (AMD EPYC, Intel Xeon).", "r²SCAN+rVV10 single point in our DFT code, with a search for lower electronic states, 12 runs (64 to 75 atoms): 84 to 516 s each on 16 vCPUs (AMD EPYC, AMD EPYC 9755, Intel Xeon).", "r²SCAN+rVV10 relaxation of a molecule in our DFT code, with the learned potential PET-MAD choosing the steps, 3 runs (11 atoms): 28 to 69 s each on 8 vCPUs (AMD EPYC, Intel Xeon).", "r²SCAN+rVV10 single point of a molecule in our DFT code, with a search for lower electronic states, 3 runs (11 atoms): 58 to 75 s each on 8 vCPUs (AMD EPYC, AMD EPYC 9755, Intel Xeon).", "search for the step's paths with the learned potential PET-MAD and D3(BJ) (75 atoms): 2,604 s on 16 vCPUs (Intel Xeon).", "searches for saddles and their ends with a learned potential, and not DFT, 3 runs (75 atoms): 10 to 124 s each on one shared H100.", "turning groups about their bonds, with no energies: 3 s on 4 vCPUs (AMD EPYC).", "r²SCAN+rVV10 search for saddles and their ends in our DFT code, with the learned potential PET-MAD choosing the steps (75 atoms): 4,280 s on 16 vCPUs (Intel Xeon).", "rev-vdW-DF2 single point of a molecule in our DFT code, with a search for lower electronic states (11 atoms): 26 s on 8 vCPUs (AMD EPYC 9755).", "RPBE single point of a molecule in our DFT code, with a search for lower electronic states (11 atoms): 12 s on 8 vCPUs (AMD EPYC).", "rev-vdW-DF2 single point in our DFT code, with a search for lower electronic states (75 atoms): 131 s on 16 vCPUs (AMD EPYC).", "RPBE single point in our DFT code, with a search for lower electronic states (75 atoms): 74 s on 16 vCPUs (AMD EPYC).", "rev-vdW-DF2 single points on 3 structures in our DFT code, with a search for lower electronic states (75 atoms): 384 s on 16 vCPUs (AMD EPYC).", "RPBE single points on 3 structures in our DFT code, with a search for lower electronic states (75 atoms): 257 s on 16 vCPUs (Intel Xeon).", "r²SCAN+rVV10 force constants by finite differences in our DFT code, 4 runs (64 to 75 atoms): 216 to 1,946 s each on 16 vCPUs (AMD EPYC, Intel Xeon).", "r²SCAN+rVV10 force constants by finite differences in our DFT code (11 atoms): 319 s on 8 vCPUs (AMD EPYC 9755)."]}